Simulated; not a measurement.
{"material": "amorphous Ti₃₈Ge₃₃Ta₂₉ oxide", "nominal_atomic_percent": {"Ge": 10.49, "O": 68.2, "Ta": 9.22, "Ti": 12.08}, "how_its_cells_were_made": "The learned potential PET-MAD-S 1.6 cooled 6 melts of about 100 atoms (starting temperature 3600 to 4400 K) at 79 to 97 K/ps, with its pressure corrected to DFT's, to 45% of their starting temperature, and then to 300 K in a few ps. VASP, in r²SCAN+rVV10 without spin, then relaxed each glass's atoms and volume at 0 K. Springs kept the hot anions from pairing. So fast a quench leaves more disorder than a real glass has, and the composition may really crystallise or unmix.", "cell": "Number 4 of 6. One cell's values scatter about the glass's.", "atoms_in_the_cell": {"Ge": 11, "O": 66, "Ta": 8, "Ti": 12}, "structure": {"method": "A learned potential's quench, last relaxed in r²SCAN+rVV10 by our DFT code.", "cubic_cell_side_angstrom": 11.072, "positions_angstrom": {"Ge": [[4.66, 2.3, 9.19], [9.36, 10.7, 9.9], [9.61, 2.51, 5.43], [0.93, 6.37, 7.7], [7.95, 4.93, 5.33], [9.3, 4.47, 7.89], [2.99, 2.96, 6.75], [1.65, 1.94, 9.19], [6.41, 11.0, 9.64], [3.46, 9.03, 0.15], [2.07, 0.18, 1.85]], "O": [[5.65, 7.28, 7.82], [0.65, 6.46, 10.53], [1.21, 9.97, 2.66], [10.33, 10.66, 8.46], [1.08, 1.59, 1.41], [5.11, 0.65, 8.75], [4.4, 5.69, 4.06], [7.86, 9.62, 1.17], [4.47, 3.18, 7.69], [1.64, 3.11, 7.87], [9.5, 2.89, 7.17], [4.58, 10.76, 2.9], [9.28, 4.05, 4.6], [3.43, 7.09, 6.24], [7.22, 6.0, 4.19], [10.95, 8.04, 1.21], [5.87, 2.96, 10.22], [6.7, 1.33, 2.52], [9.62, 9.05, 10.45], [2.13, 4.3, 0.0], [3.45, 10.07, 5.38], [3.31, 9.16, 7.92], [1.75, 0.37, 8.49], [4.44, 2.68, 1.44], [6.77, 3.67, 5.66], [0.21, 7.87, 8.28], [5.16, 9.34, 0.79], [7.25, 8.42, 5.61], [8.34, 2.78, 0.63], [10.27, 4.34, 0.39], [2.83, 8.05, 1.49], [1.9, 3.88, 2.89], [6.22, 0.65, 0.26], [5.92, 0.55, 5.1], [2.97, 1.26, 6.19], [6.79, 10.33, 7.09], [8.56, 5.63, 6.8], [0.88, 6.09, 6.02], [3.1, 10.81, 0.55], [4.59, 2.43, 4.38], [2.74, 4.14, 5.56], [9.3, 10.18, 5.79], [3.15, 2.16, 10.06], [8.26, 1.45, 4.98], [10.9, 5.09, 8.44], [2.42, 1.11, 3.38], [8.59, 6.59, 0.43], [8.77, 8.35, 7.82], [1.73, 6.98, 3.69], [6.45, 3.72, 2.95], [6.59, 9.3, 9.43], [7.0, 9.82, 3.58], [1.71, 9.15, 10.4], [2.46, 6.11, 8.47], [0.85, 9.66, 6.41], [8.01, 0.59, 9.38], [10.3, 2.58, 2.57], [6.15, 7.38, 2.49], [4.0, 7.88, 10.02], [0.26, 2.57, 10.07], [9.96, 0.52, 0.21], [8.38, 4.51, 9.36], [0.18, 2.11, 4.99], [8.96, 7.93, 3.02], [4.17, 5.37, 1.52], [6.68, 4.72, 0.84]], "Ta": [[2.39, 10.43, 6.98], [6.3, 2.68, 1.03], [6.24, 10.42, 1.81], [6.47, 2.32, 4.34], [10.24, 2.31, 0.72], [5.64, 5.59, 2.72], [4.05, 0.52, 4.47], [2.65, 6.01, 5.06]], "Ti": [[7.51, 10.39, 5.46], [10.16, 9.39, 7.18], [6.97, 8.57, 7.71], [3.11, 3.94, 1.46], [9.06, 8.2, 1.19], [7.37, 7.95, 3.83], [1.34, 8.17, 2.38], [0.29, 8.22, 10.22], [3.89, 7.43, 8.27], [8.35, 4.85, 0.06], [0.6, 4.74, 10.3], [0.94, 2.41, 3.32]]}}, "density": {"method": "The volume that VASP's r²SCAN+rVV10 gave after the learned potential's quench.", "known_error": "It was 4% from the measured density (root mean square) in 45 oxide glasses and dense films.", "g_per_cm3": 4.74}, "thermal_conductivity": {"method": "Calculated by the harmonic theory of Allen and Feldman, in r²SCAN+rVV10 without spin, by our plane-wave PAW DFT code. That relaxed the cell's atoms again at its volume, to 0.003 eV/Å, and found its force constants by perturbation theory, at 500 eV and Γ. They were interpolated to 4×4×4 wavevectors, with the long-ranged forces of the Born charges. A mode's diffusivity sums its couplings to the others by the heat flux, and we gave that sum's delta function a Gaussian's standard deviation of 1.2 meV, which is four spacings of the lower half of the modes. The modes have Bose–Einstein statistics, and the structure is frozen at every temperature. Anharmonicity, the long free paths of sound waves, any electrons' heat and a film's interfaces are left out.", "known_error": "It usually reads low, and it failed its check on films. For about 55 bulk oxide glasses at room temperature, it gave a median 0.8 of the measured value, and 0.65 to 1.1 for eight in ten. About a quarter of those were measured as diffusivities, which we multiplied by our own heat capacities. For 19 oxide and nitride films the median was 0.8 too, but that range was 0.5 to 1.6, and it predicted the changes between one laboratory's films no better than assuming none. In–Zn and In–Ga–Zn oxides read 0.45 to 0.75, and no oxide of Hf or Zr could be checked. Other temperatures are nearly unchecked, and the cold values can be much lower still, as Si₃N₄'s was at 100 K.", "at_300_k_w_per_m_k": 0.671, "along_x_y_and_z_at_300_k_w_per_m_k": [0.661, 0.649, 0.702], "by_temperature_w_per_m_k": {"100 K": 0.358, "150 K": 0.476, "200 K": 0.56, "250 K": 0.623, "300 K": 0.671, "400 K": 0.735, "500 K": 0.774, "600 K": 0.798}}, "dielectric_response": {"method": "Perturbation theory in r²SCAN+rVV10 by our DFT code, on a shifted 2×2×2 mesh, with the ions' part from the harmonic modes at Γ. One soft mode can dominate that part in a cell.", "known_error": "These weren't themselves checked against measurements. In 356 oxide cells both constants were a median 2% above those of a method in VASP, whose static constant erred by about 25% against measured oxides. That one was 1.6 to 1.8 times too high for five of nine films with much La or Zr, and only 0.4 to 0.6 of the four highest measured constants, those of Nb₂O₅, SrTa₂O₆, LaLuO₃ and a bismuth borate.", "electronic_dielectric_constant": 3.82, "static_dielectric_constant": 12.3, "mean_born_charges_e": {"Ge": 3.68, "O": -2.19, "Ta": 5.88, "Ti": 4.76}}, "run_times": ["r²SCAN+rVV10 relaxation, perturbation theory with a field and Allen–Feldman sums in our DFT code (97 atoms): 599 s on 16 vCPUs (AMD EPYC)."]}